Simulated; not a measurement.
{"formula": "Rb3Sr2UTe6", "space_group": "C2/m", "property": "relaxed structure and formation energy", "method": {"name": "r²SCAN+rVV10", "program": "dft", "known_error": "On compounds of Pa to Cm in our tests, with or without rVV10, it missed over 50 measured formation enthalpies by 0.07 to 0.08 eV per atom and 147 volumes by 2.2% on average. Its competing phases and elements may have used any of our builds. Put on one zero, their energies agreed within 0.13 meV per atom in nine of ten, but about one magnetic run in fifty ended in another state."}, "notes": ["A learned potential took the relaxation's first steps, and DFT finished it. No distortion of lower symmetry was looked for, except any that an order of spins or orbitals brings, so the crystal may be unstable against one.", "The values with spin–orbit coupling rest on a further run, with no atom moved and the spins started along c. All the others leave it out. With Pa to Cm we haven't tested the coupling's effect on the formation energy against measurement, and it can differ much between functionals and between programs.", "The hull is built from a list of measured and predicted phases of these elements, in the same method. Most of those were relaxed by a learned potential and then loosely by DFT, which in a few left the potential's cell as it was.", "In our tests the cohesive energies of Th to Cm missed by up to 1 eV per atom.", "A label such as Rb1 counts that element's sites, in the structure's order.", "The formation energy is relative to bcc Rb, fcc Sr (ferromagnetic in r²SCAN+rVV10, unlike the real metal; the moments lower that metal by about 8 meV per Sr atom), α-U and trigonal Te.", "Our list of phases has no other structure of this formula, so none was compared.", "A partly filled 5f shell has several states in r²SCAN, and a calculation can end in one that is up to 0.1 eV per atom above the lowest, with another gap and another ranking of the magnetic orders.", "The moments on uranium are the spins alone, without the orbital moment, which opposes the spin and is usually as large or larger. The real moments on uranium, and their order, may be quite different, or they may vanish.", "Uranium has no stable isotope, so this crystal is radioactive.", "Its gap is called direct or indirect in the zone of the magnetic cell, which is twice as large as the crystal's primitive cell and folds its bands.", "With moments on an open 5f shell, the gap in r²SCAN+rVV10 was typically one to two thirds of HSE06's in our tests, both without spin–orbit coupling, which may narrow them.", "r²SCAN+rVV10 can choose the wrong magnetic order, or give one to a crystal that really has none."], "structure": {"cell": {"a": 8.129, "b": 14.054, "c": 8.801, "beta": 107.92}, "sites": [["Rb", "2a", 0, 0, 0], ["Rb", "4g", 0, 0.3245, 0], ["Sr", "4h", 0, 0.1655, 0.5], ["U", "2d", 0, 0.5, 0.5], ["Te", "4i", 0.2668, 0, 0.7098], ["Te", "8j", 0.2214, 0.347, 0.7063]], "relaxed_in": "r²SCAN+rVV10", "before_relaxation": {"source": "a calculated one from the Alexandria database", "space_group": "C2/m", "cell": {"a": 8.216, "b": 14.216, "c": 8.932, "beta": 107.94}, "sites": [["Rb", "2a", 0, 0, 0], ["Rb", "4g", 0, 0.3265, 0], ["Sr", "4h", 0, 0.1659, 0.5], ["U", "2d", 0, 0.5, 0.5], ["Te", "4i", 0.2669, 0, 0.705], ["Te", "8j", 0.2197, 0.3481, 0.7037]]}}, "values": {"formation_energy_eV_per_atom": -1.462, "energy_above_hull_meV_per_atom": 0, "cohesive_energy_eV_per_atom": 3.75, "band_gap_eV": 1.03, "gap_is_direct": false, "least_direct_gap_eV": 1.07, "density_g_per_cm3": 4.98, "volume_Å3_per_atom": 39.87, "magnetic_order": "antiferromagnetic", "kind_of_order_is_decided_in_this_method": true, "net_moment_μB_per_formula_unit": 0.0, "formation_energy_with_spin_orbit_eV_per_atom": -1.47, "band_gap_with_spin_orbit_eV": 1.0, "dimensions_of_bonding": 3, "is_polar": false, "nearest_neighbours_Å": {"U–Te": 3.02, "Sr–Te": 3.31, "Rb–Te": 3.58}, "neighbours": {"Rb1": "6 Te (4 at 3.58 and 2 at 3.83 Å) [RbTe₆ octahedron, angles 74 to 106°]", "Rb2": "6 Te (2 at 3.59, 2 at 3.64 and 2 at 3.74 Å) [RbTe₆ octahedron, angles 73 to 103°]", "Sr": "6 Te (2 at 3.31, 2 at 3.32 and 2 at 3.33 Å) [SrTe₆ octahedron, angles 80 to 96°]", "U": "6 Te (4 at 3.02 and 2 at 3.03 Å) [UTe₆ octahedron]", "Te1": "1 U at 3.03 Å, 2 Sr at 3.33 Å and 3 Rb (2 at 3.64 and 1 at 3.83 Å)", "Te2": "1 U at 3.02 Å, 2 Sr at 3.31 and 3.32 Å and 3 Rb (1 at 3.58, 1 at 3.59 and 1 at 3.74 Å)"}, "lowest_mixture_of_other_formulas": [{"formula": "Rb3SrU2Te6", "space_group": "C2/m", "share_of_atoms": 0.5, "formation_energy_eV_per_atom": -1.385, "structure_is_from": "Alexandria"}, {"formula": "Rb2Te2", "space_group": "Pbam", "share_of_atoms": 0.25, "formation_energy_eV_per_atom": -1.033, "structure_is_from": "the Materials Project"}, {"formula": "SrTe", "space_group": "Fm-3m", "share_of_atoms": 0.25, "formation_energy_eV_per_atom": -2.04, "structure_is_from": "the Materials Project"}], "energy_above_that_mixture_meV_per_atom": -1}, "notes_on_the_results": {"notes": ["Through its 6 Te, Sr shares edges with 3 Sr and 3 U. Through its 6 Te, U shares edges with 6 Sr. That count leaves out Rb.", "The relaxed crystal is itself among the listed phases, one from Alexandria."]}, "run_times": {"relaxation_and_ground_state": ["The learned potential PET-OMat, first guess at the structure, which DFT may not use (12 atoms): 10 s on 4 vCPUs (AMD EPYC).", "r²SCAN+rVV10 single point, 7 runs (12 atoms): from 11 s (3×3×3 k-mesh, light settings) to 56 s (24 k-points, spin-polarised, light settings) on 4 vCPUs, summing to 4.2 min.", "r²SCAN+rVV10 single point, 5 runs (24 atoms, 12 k-points, spin-polarised, light settings): 12 to 24 s each on 16 vCPUs (Intel Xeon), summing to 89 s.", "r²SCAN+rVV10 relaxation, 4 runs (spin-polarised): from 73 s (12 atoms, 100 k-points, 2 steps) to 3.0 min (12 atoms, 3×3×3 k-mesh, 7 steps) on 16 vCPUs, summing to 9.7 min.", "r²SCAN+rVV10 single point with band energies, 5 runs (24 atoms, spin-polarised): from 56 s (8 k-points, bands at 11 k-points) to 4.9 min (48 k-points, bands at 82 k-points) on 16 vCPUs, summing to 14 min.", "r²SCAN+rVV10+SOC single point with band energies (24 atoms, 8 k-points, bands at 11 k-points): 1.9 min on 16 vCPUs (Intel Xeon).", "Together these used 7.4 vCPU-hours."]}}